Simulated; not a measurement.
{"formula": "Ba4Ag3Ge20", "space_group": "Pm-3n", "property": "sound speeds, the Debye temperature, and rough estimates of the thermal conductivity", "method": {"name": "Christoffel's equation for sound, starting from the crystal as relaxed in BEEF-vdW", "program": "VASP 6.6.1", "in_general": "The elastic constants, from strained cells in the ground state's own method, give the speeds and the Debye temperature. Cahill's model gives the conductivity of a glass, and Slack's formula a rough one for the crystal, with no scattering calculated and the anharmonicity guessed from Poisson's ratio. In our test on 51 measured crystals, with r²SCAN's elastic constants, Slack's was typically off by a factor of 2.6, either way. The ground state's own program gives the stresses. Our own scripts fit the elastic constants to them, and apply the published formulas."}, "values": {"longitudinal_sound_speed_of_a_polycrystal_in_km/s": null, "shear_sound_speed_of_a_polycrystal_in_km/s": null, "Debye_mean_of_the_sound_speeds_in_km/s": null, "highest_sound_speed_in_any_direction_in_km/s": null, "lowest_sound_speed_in_any_direction_in_km/s": null, "acoustic_impedance_of_a_polycrystal_in_MRayl": null, "Debye_temperature_from_the_elastic_constants_in_K": null, "least_lattice_thermal_conductivity_at_300_K_by_Cahill's_model_in_W/(m_K)": null, "lattice_thermal_conductivity_at_300_K_by_Slack's_formula_in_W/(m_K)": null}, "structure": {"cell": {"a": 11.11}, "sites": [["Ba", "2a", 0, 0, 0], ["Ba", "6c", 0.25, 0, 0.5], ["Ag", "6d", 0.25, 0.5, 0], ["Ge", "16i", 0.1827, 0.1827, 0.1827], ["Ge", "24k", 0, 0.1145, 0.3065]], "relaxed_in": "BEEF-vdW", "starting_structure": "a calculated one from the Materials Project"}, "notes_on_the_results": {"notes": ["Sound, from the elastic constants by VASP's BEEF-vdW: not settled, since a strained cell's calculation failed."]}, "run_times": {"this_calculation": ["The learned potential PET-OMat, finite-difference Hessian to precondition DFT's relaxation (54 atoms): 19 s on 4 vCPUs (AMD EPYC).", "VASP, BEEF-vdW relaxation in a fixed cell for the elastic constants, unfinished (54 atoms, 6×6×6 k-mesh): 10 h on 32 vCPUs (AMD EPYC).", "Together these used 320 vCPU-hours."]}}